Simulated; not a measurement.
{"formula": "ErAu2", "space_group": "I4/mmm", "property": "relaxed structure and ground state", "method": {"name": "PBE+D3", "program": "our DFT code", "in_general": "The crystal is relaxed with density functional theory in our DFT code, a plane-wave PAW code, using PBE+D3, with spin. That is PBE, a GGA functional, with the D3(BJ) correction for dispersion forces. DFT starts from a learned potential's guess (PET-MAD or PET-OMat) where that lies near the starting structure, and from the starting structure too where the guess goes far. A few collinear magnetic orders are tried wherever a moment survives, and the relaxation keeps the starting symmetry unless such an order lowers it. All this is at 0 K, for perfectly ordered crystals, without zero-point energy, spin–orbit coupling or a Hubbard U.", "caveats": ["Holding 4f in the core can leave false steps in formation energy against La and Lu, which keep it in the valence. We haven't measured them in PBE+D3. A frozen 4f shell overstates the lanthanides' contraction. In our r²SCAN tests against measured cells, insulators' volumes were typically 2% too large with Pr or Nd and 1 to 2% too small with Dy to Tm, against 0.5% too large with Y, La or Lu.", "Our PAW files hold the 4f electrons of Er in the core, as those of a trivalent ion, so its 4f moments and levels are left out unless a method treats that shell by name."]}, "notes": ["Er is calculated as trivalent, with its 4f electrons held in the core, so their moment and levels are left out. Its PAW file is pslibrary's, regenerated by Quantum ESPRESSO 7.5's atomic code with an added f projector that was set by agreement with VASP.", "Holding 4f in the core can leave false steps in formation energy against La and Lu, which keep it in the valence. We haven't measured them in PBE+D3. A frozen 4f shell overstates the lanthanides' contraction. In our r²SCAN tests against measured cells, insulators' volumes were typically 2% too large with Pr or Nd and 1 to 2% too small with Dy to Tm, against 0.5% too large with Y, La or Lu."], "values": {"volume_Å3_per_atom": 19.93, "density_g_per_cm3": 15.59, "formation_energy_eV_per_atom": -0.893, "band_gap_eV": 0.0, "magnetic_order_without_4f_moments": "none"}, "structure": {"cell": {"a": 3.66, "c": 8.928}, "sites": [["Er", "2a", 0, 0, 0], ["Au", "4e", 0, 0, 0.3349]], "relaxed_in": "PBE+D3", "starting_structure": "a measured one from the Crystallography Open Database", "before_relaxation": {"space_group": "I4/mmm", "cell": {"a": 3.662, "c": 8.92}, "sites": [["Er", "2a", 0, 0, 0], ["Au", "4e", 0, 0, 0.333]]}}, "measured": ["Measured at an unlisted temperature: a = 3.662 Å and c = 8.920 Å (Atoji, The Journal of Chemical Physics, 1972; COD 1510393). The relaxed volume is the same. In the measured cell, the relaxed fractional coordinates put every atom within 0.02 Å of its measured place."], "notes_on_the_results": {"notes": ["Relaxed ErAu₂: space group I4/mmm, 3 atoms in the primitive cell, 19.93 Å³ per atom, 15.59 g/cm³", "Neighbours: Er has 10 Au (8 at 2.98 and 2 at 2.99 Å) and 4 Er at 3.66 Å. Au has 5 Au (1 at 2.95 and 4 at 3.00 Å) and 5 Er (4 at 2.98 and 1 at 2.99 Å).", "Formation energy: −0.893 eV per atom, from hcp Er (space group P6_3/mmc) and fcc Au (space group Fm-3m).", "Magnetism: no moments. No lower state came from starting with parallel spins. Er's 4f moment is left out, since its 4f electrons are held in the core.", "Band gap (PBE+D3): none, so it is a metal. The density of states at the Fermi level, averaged over about 0.1 eV, is 0.34 per eV per atom."]}, "run_times": {"this_calculation": ["Our DFT code, PBE+D3 single point, 4 runs (3 atoms): from 3 s (147 k-points, spin-polarised) to 6 s (512 k-points, spin-polarised, light settings) on 4 vCPUs (Intel Xeon), summing to 16 s.", "Our DFT code, PBE+D3 relaxation, 2 runs (3 atoms): 12 s (600 k-points, 6 steps) and 38 s (3,888 k-points, 4 steps) on 4 vCPUs (Intel Xeon).", "Our DFT code, PBE+D3 single point with band energies (3 atoms, 864 k-points, bands at 336 k-points): 11 s on 4 vCPUs (Intel Xeon).", "s-dftd3, D3 dispersion energies at several volumes (3 atoms): 1 s on 4 vCPUs (Intel Xeon).", "Together these used 5.2 vCPU-minutes."]}}